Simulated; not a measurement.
{"formula": "TiO2", "space_group": "P4_2/mnm", "property": "point defect", "of": {"defect": "Pt on Ti's site"}, "method": {"name": "r²SCAN supercell at one k-point, searched from several starting structures in PBEsol, relaxed in VASP, given its energies by single points in our DFT code, corrected for its size, and set against HSE06's band edges, with VASP's changes of energy in a larger supercell of 192 atoms", "program": "VASP 6.6.1 for the supercells' structures, with our DFT code for their energies, our DFT code for the band edges and the permittivity, and pydefect 0.10.1 for the correction", "known_error": "Twenty-nine levels of Ti to Cu, nearly all in tetrahedral semiconductors, were 0.2 eV from measured ones on average, but both in gaps of over 3.5 eV were 0.8 too high; formation energies were 0.5 eV off for Schottky and Frenkel pairs, nearly all in halides, and a like calculation of neutral oxygen vacancies was 0.8 eV off; those tests had no larger supercell and no 4d or 5d guest. All those tests but the oxygen vacancies' had VASP's energies for the supercells, and not our DFT code's. The cells weren't relaxed again in our DFT code, which would usually change the energies only slightly. A capture's relaxation and emission peak are more sensitive to that."}, "notes": ["Charges from +2 to −2 were calculated, in a supercell of 78 atoms whose images lie 9.7 Å apart. There, at one mean-value k-point, away from Γ, VASP relaxed 20 defect structures with PBEsol, and then, with r²SCAN, the best at each charge that the defect held. A relaxation stops, often at its first step in the second functional, once it is predicted to gain under 4 meV more in the first or 8 meV in the second, and that gain is counted. One that runs out of steps may have up to 50 meV left. The size correction (after Kumagai and Oba) uses a static permittivity of over 200.", "Where Pt has a partly filled d or f shell, its levels are less sure, since r²SCAN misplaces such a shell.", "Spin–orbit coupling is left out, though it is strong in the 5d shell of Pt, so any level or spin that involves that shell is less sure.", "The remaining notes are on the crystal's structure and ground state.", "A real form can lie above another if it is made at high pressure or temperature. DFT can also misrank two forms, as r²SCAN puts rutile above anatase, and hcp Co above bcc.", "The gap in r²SCAN is typically 20 to 30% too narrow, by our tests."], "values": {"host_band_gap_eV": 3.38, "stable_charges": [2, 1, 0, -1, -2], "transition_levels": [{"charges": "+2/+1", "above_valence_band_eV": 0.68, "below_conduction_band_eV": 2.7}, {"charges": "+1/0", "above_valence_band_eV": 0.82, "below_conduction_band_eV": 2.56}, {"charges": "0/-1", "above_valence_band_eV": 2.73, "below_conduction_band_eV": 0.65}, {"charges": "-1/-2", "above_valence_band_eV": 2.85, "below_conduction_band_eV": 0.53}], "formation_energy_with_fermi_level_at_valence_band_top_eV": {"+2": -1.09, "+1": -0.41, "0": 0.42, "-1": 3.15, "-2": 6.0}, "formation_energy_with_fermi_level_in_mid_gap_eV": 0.42, "growth_for_these_energies": {"favours_the_defect": "most", "chemical_potentials_from_elements_at_0_K_eV": {"Pt": 0.0, "Ti": -7.74}, "in_equilibrium_with": ["O₂ gas at 1000 K and 1 bar", "elemental Pt"]}, "unpaired_electrons": {"+2": 2, "+1": 1, "0": 0, "-1": 1, "-2": 0}, "capture_of_a_carrier": {"charge_before": 1, "captures": "electron", "zero_phonon_line_eV": 2.56, "relaxation_energy_eV": 0.5, "mean_phonon_energy_meV": 82, "huang_rhys_factor": null, "classical_barrier_to_nonradiative_capture_eV": null, "emission_peak_if_radiative_eV": 2.06, "emission_width_at_300_K_eV": 0.5}}, "structure": {"cell": {"a": 4.597, "c": 2.954}, "sites": [["Ti", "2a", 0, 0, 0], ["O", "4f", 0.3046, 0.3046, 0]], "relaxed_in": "r²SCAN", "starting_structure": "a measured one from the Crystallography Open Database"}, "ground_state": {"method": "r²SCAN", "program": "our DFT code", "energy_above_hull_meV_per_atom": 14, "magnetic_order": "none"}, "notes_on_the_results": {"notes": ["Aligned by the mean electrostatic potential, HSE06's valence-band top lies 0.62 eV below r²SCAN's, and its conduction-band bottom 0.57 eV above r²SCAN's, whose gap is 2.19 eV with the supercell's settings. Unless it is said below, a deep level stays put while those edges move, so its depth changes by that edge's shift.", "The formation energies and levels are from single points in our DFT code with r²SCAN, at the same k-point, on the structures that VASP relaxed: the perfect cell's and the defect's at charges of +2, +1, 0, −1 and −2, and also as the trapped hole distorts it. The elements' energies are our DFT code's too, as the chemical potentials are. The structures, the spins, the orbitals that decide which states count, the changes in the larger supercell and the relaxation that follows a capture are VASP's. So are r²SCAN's own gap and band edges above.", "With r²SCAN, VASP also relaxed the states that are stable or nearly so in a larger supercell, of 192 atoms whose images lie 13.0 Å apart, and corrected them likewise. That changed their energies by +0.12 eV at +2, 0.00 eV at +1, +0.03 eV at +1 with the hole trapped, −0.01 eV at +1 with the hole trapped in another way, −0.01 eV at 0, −0.03 eV at −1 and −0.08 eV at −2. The results include those changes, while the structures, the relaxation that follows a capture and any other state's energy are the first cell's. Counting from the valence-band top, the first cell alone gave (+2/+1) at 0.80 eV; (+1/0) at 0.83 eV; (0/−1) at 2.76 eV; (−1/−2) at 2.89 eV. A still larger cell might move (+2/+1) by up to as much again, either way.", "At a charge of 0, it has 6 O at 1.98 to 2.01 Å, where Ti had 6 O at 1.95 to 1.98 Å. At a charge of −1, with one unpaired electron and 35% of the atoms' spin on one Pt, it has 6 O at 2.02 to 2.05 Å, where Ti had 6 O at 1.95 to 1.98 Å. At a charge of +1, with one unpaired electron and 36% of the atoms' spin on one Pt, it has 6 O at 1.95 to 1.99 Å, where Ti had 6 O at 1.95 to 1.98 Å. At a charge of +2, with two unpaired electrons, it has 6 O at 1.95 Å, where Ti had 6 O at 1.95 to 1.98 Å. At a charge of −2, it has 6 O at 2.03 to 2.09 Å, where Ti had 6 O at 1.95 to 1.98 Å.", "At a charge of +1 the defect can capture an electron from the conduction-band bottom, which frees 2.56 eV. The atoms then move, by 0.8 amu^½ Å in mass-weighted distance, and give 0.50 eV to phonons, so the emission peaks at 2.06 eV. Of that relaxation, 0.26 eV is the correction for the cell's size, mostly for the ions' polarisation beyond it. The motion and its forces are only those within the cell. By the forces that set off that motion, the phonons' mean energy is 82 meV. That makes the band 0.48 eV wide at half its height in the cold, and 0.50 eV at 300 K. The classical barrier to capture and the Huang–Rhys factor are too sensitive to the small forces that were left on the initial structure to be given. Any error in HSE06's gap passes into these energies. Stiff modes rule the phonons' mean energy, so a Huang–Rhys factor made from it would be a lower bound. This isn't the light of a transition within Pt's own d or f shells, which wasn't calculated. In our tests in GaN, this method's emission peaks were 0.15 to 0.9 eV too low.", "O₂ is taken as no richer than at 1000 K and 1 bar, and all else is at 0 K. With the Fermi level less than 0.54 eV above the valence-band top, or less than 0.38 eV below the conduction-band bottom, its energy is below zero, so it would form until it had pushed the Fermi level back.", "The level (−1/−2) lies inside r²SCAN's own conduction band, and would leave the gap if it moved with that edge to HSE06's. The charges +1 and −1 are stable by 0.07 eV at most, which is within this method's error, so they may not all be stable. Each charge's spin was chosen at a k-point that splits degenerate levels, and in PBEsol unless another came close there, so a higher one may be the true one. An electron that might trap itself beside it wasn't sought. Only the nearest neighbours are listed, so longer bonds may be left out. In such a compound of Ti, HSE06's gap may be too wide as well as too narrow, and the levels' depths err with it. The edges' error also passes into the formation energies of charged states, and of those with a shallow or localised carrier.", "The remaining notes are on the crystal's structure and ground state.", "The crystal lies 14 meV per atom above another structure of this formula, a measured one (COD 7206075) in space group I4_1/amd."]}, "run_times": {"this_property": ["Our DFT code, r²SCAN single point, 8 runs: from 5 s (6 atoms, 144 k-points) to 38 s (78 atoms, 1 k-point, spin-polarised, charged cell) on 4 vCPUs, summing to 3.0 min.", "Our DFT code, HSE06 single point with band energies (6 atoms, 200 k-points, bands at 3 k-points): 17 s on 16 vCPUs (AMD EPYC).", "Our DFT code, r²SCAN single point with band energies, 2 runs (6 atoms, 490 k-points): 5 s (bands at 23 k-points) and 9 s (bands at 4 k-points) on 4 vCPUs (Intel Xeon).", "Our DFT code, r²SCAN DFPT Γ-point phonons, permittivity and Born charges with their ground state (6 atoms, 216 k-points, further k-points of its own for the field's response): 23 s on 4 vCPUs (AMD EPYC).", "Our DFT code, r²SCAN DFPT Γ-point phonons with their ground state (6 atoms, 882 k-points): 14 s on 16 vCPUs (AMD EPYC).", "pydefect, finite-size charge corrections, 35 runs: 2 to 9 s each on 4 vCPUs, summing to 1.7 min.", "Its runs, timed or not, include those on the perfect crystal, and any on an element, but not those behind its hull of competing phases."]}}